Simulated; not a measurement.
{"formula": "LiAgPuCl6", "space_group": "P-31c", "property": "band gap", "method": {"name": "HSE06, without phonons or spin–orbit coupling", "program": "dft", "known_error": "We have no test on such magnets, and in our tests on four magnetic dioxides of actinides HSE06 missed the measured gap by 0.3 eV on average."}, "notes": ["The least direct gap is taken within one spin.", "HSE06's band edges were sought on its k-mesh, at points where the ground state's bands lie at or near their edges, and where its own levels pointed to a narrower gap. So a place that symmetry doesn't fix is usually taken from those bands, and is only rough.", "Spin–orbit coupling, which is left out, splits a partly filled f shell, and may change this gap markedly.", "Coordinates of k are in the reciprocal axes of the conventional cell.", "The remaining notes are on the crystal's structure and ground state.", "A partly filled 5f shell has several states in r²SCAN, and a calculation can end in one that is up to 0.1 eV per atom above the lowest, with another gap and another ranking of the magnetic orders.", "r²SCAN puts the filled 5f levels of plutonium too high and the empty ones too low, so the real gap may be much wider than r²SCAN's, as it was by 1.5 to 2 eV in our tests of three dioxides.", "r²SCAN+rVV10 can choose the wrong magnetic order, or give one to a crystal that really has none."], "caution": "The crystal's structure or ground state is in some doubt; see the notes after the results.", "values": {"band_gap_eV": 1.96, "gap_type": "between opposite spins", "valence_top_at": "M", "conduction_bottom_at": "M", "least_direct_gap_eV": 1.99, "least_direct_gap_at": "near k = (0.23, 0.22, 0.32)", "band_gap_with_spin_orbit_eV": null}, "structure": {"cell": {"a": 6.519, "c": 11.841}, "sites": [["Li", "2c", "1/3", "2/3", 0.25], ["Ag", "2b", 0, 0, 0], ["Pu", "2d", "2/3", "1/3", 0.25], ["Cl", "12i", 0.0069, 0.3492, 0.1279]], "relaxed_in": "r²SCAN+rVV10", "starting_structure": "a calculated one from the Alexandria database"}, "ground_state": {"method": "r²SCAN+rVV10", "program": "dft", "energy_above_hull_meV_per_atom": 4, "band_gap_eV": 0.8, "band_gap_with_spin_orbit_eV": 0.73, "magnetic_order": "ferromagnetic", "kind_of_order_is_decided_in_this_method": false}, "notes_on_the_results": {"notes": ["The valence top is in the minority spin, and the conduction bottom in the other.", "HSE06 with spin–orbit coupling isn't set up here for magnets. The change that the coupling makes in r²SCAN+rVV10 would leave a gap of 1.89 eV, but what it does to this partly filled shell there needn't hold in HSE06.", "The remaining notes are on the crystal's structure and ground state.", "The ground state's moments on plutonium are the spins alone, without the orbital moments that spin–orbit coupling brings. The real moments on plutonium, and their order, may be quite different, or they may vanish.", "The magnetic order is undecided, since the lowest states are too close to rank with confidence.", "The gap depends on the order: in r²SCAN+rVV10 and on the same k-points, another state, with opposed spins and no net moment, has a gap that is 0.05 eV wider.", "A distortion to a lower symmetry strains the crystal by up to 1.1% and shifts atoms by up to 0.03 Å, which is averaged out in the structure that is given."]}, "run_times": {"this_property": ["HSE06 single point with band energies, 2 runs (18 atoms, 24 k-points, bands at 7 k-points, spin-polarised): 12 to 15 min each on 32 vCPUs (Intel Xeon).", "PBEsol+U single point, 2 runs (18 atoms, 12 k-points, spin-polarised): 46 to 53 s each on 4 vCPUs (Intel Xeon).", "PBEsol+U search for the lowest filling of the orbitals (18 atoms, 12 k-points, spin-polarised, light settings): 7.9 min on 4 vCPUs (Intel Xeon).", "Together these used 15 vCPU-hours."]}}